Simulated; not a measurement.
{"formula": "SmMoO4F", "space_group": "P2_1/c", "property": "electric field gradients and quadrupole couplings", "method": {"name": "r²SCAN", "program": "our DFT code", "known_error": "In our tests on 74 crystals, 83 quadrupole couplings of various elements lay typically 10% from the measured ones, and within 25% four times in five, though small ones can be far off."}, "notes": ["The gradients are for atoms at rest. Vzz is the tensor's principal value of largest size. A coupling is the size of eQVzz/h, for the isotope's tabulated quadrupole moment Q (Stone, IAEA, INDC(NDS)-0833, 2021). A site's number counts its element's sites in the structure's order.", "Any hyperfine field from the 4f moments of Sm is left out.", "The remaining notes are on the crystal's structure and ground state.", "Sm is calculated as trivalent, with its 4f electrons held in the core, so their moment and levels are left out. Its PAW file is pslibrary's, regenerated with an added f projector that was set by agreement with VASP.", "Sm's empty 4f level may really lie below the conduction band, and narrow the gap.", "The gap in r²SCAN is usually too narrow, unless a real 4f level lies inside it."], "caution": "Some of these results are doubtful; see the notes after them.", "values": {"sites": {"Sm": {"Vzz_1e21_V_per_m2": null}, "Mo": {"Vzz_1e21_V_per_m2": 5.34, "asymmetry": 0.79, "isotope": "95Mo", "quadrupole_coupling_size_MHz": 2.84, "highest_NQR_line_MHz": 0.778}, "O1": {"Vzz_1e21_V_per_m2": 3.34, "asymmetry": 0.6, "Vzz_axis": "towards a neighbouring Mo", "isotope": "17O", "quadrupole_coupling_size_MHz": 2.07, "highest_NQR_line_MHz": 0.584}, "O2": {"Vzz_1e21_V_per_m2": -2.19, "asymmetry": 0.58, "Vzz_axis": "at 75° to its shortest bond (to Mo)", "isotope": "17O", "quadrupole_coupling_size_MHz": 1.36, "highest_NQR_line_MHz": 0.384}, "O3": {"Vzz_1e21_V_per_m2": -2.55, "asymmetry": 0.98, "isotope": "17O", "quadrupole_coupling_size_MHz": 1.58, "highest_NQR_line_MHz": 0.419}, "O4": {"Vzz_1e21_V_per_m2": 3.3, "asymmetry": 0.07, "Vzz_axis": "towards a neighbouring Mo", "isotope": "17O", "quadrupole_coupling_size_MHz": 2.04, "highest_NQR_line_MHz": 0.612}, "F": {"Vzz_1e21_V_per_m2": -2.32, "asymmetry": 0.84}}}, "structure": {"cell": {"a": 5.283, "b": 12.489, "c": 6.785, "beta": 112.85}, "sites": [["Sm", "4e", 0.1384, 0.0529, 0.2994], ["Mo", "4e", 0.4219, 0.1425, 0.8699], ["O", "4e", 0.1955, 0.0666, 0.9597], ["O", "4e", 0.2686, 0.653, 0.4127], ["O", "4e", 0.3081, 0.227, 0.2923], ["O", "4e", 0.4918, 0.0693, 0.6666], ["F", "4e", 0.0487, 0.5988, 0.9622]], "relaxed_in": "r²SCAN", "starting_structure": "a calculated one from the Materials Project"}, "ground_state": {"method": "r²SCAN", "program": "our DFT code", "energy_above_hull_meV_per_atom": 1, "magnetic_order_without_4f_moments": "none"}, "notes_on_the_results": {"notes": ["In 10²¹ V/m², Vzz comes out as +8.95 (asymmetry 0.70) at Sm. That isn't given as a value, since the 4f electrons are frozen as a round shell, which leaves out their own gradient.", "By Löwdin's projections, O1's p orbital along the axis of Vzz holds 1.55 electrons, and the two across it 1.67 each on average; O3's p orbital along the axis of Vzz holds 1.65 electrons, and the two across it 1.57 each on average; O4's p orbital along the axis of Vzz holds 1.55 electrons, and the two across it 1.67 each on average. These counts move charge from anions to cations, so they compare only between sites with like neighbours, and to about 0.03 electron. In our tests an imbalance of under 0.2 electron followed the gradient poorly.", "Where the asymmetry is near 1, Vzz's sign and axis say little."]}, "run_times": {"this_property": ["Our DFT code, r²SCAN single point with electric field gradients (28 atoms, 96 k-points): 17 s on 16 vCPUs (AMD EPYC).", "Our DFT code, r²SCAN single point (28 atoms, 96 k-points): 28 s on 16 vCPUs (AMD EPYC).", "Together these used 12 vCPU-minutes."]}}